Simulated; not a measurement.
{"formula": "La8AuIn2", "space_group": "C2/m", "property": "relaxed structure and formation energy", "method": {"name": "r²SCAN", "program": "dft", "known_error": "On alloys and other crystals with few anions or none in our tests, it missed measured formation enthalpies by 0.05 eV per atom and volumes by 1.5% on average. Its competing phases and elements may have used any of our builds. Put on one zero, their energies agreed within 0.13 meV per atom in nine of ten, but about one magnetic run in fifty ended in another state."}, "notes": ["The values with spin–orbit coupling rest on a further run, with no atom moved. All the others leave it out.", "The hull is built from a list of measured and predicted phases of these elements, in the same method. Most of those were relaxed by a learned potential and then loosely by DFT, which in a few left the potential's cell as it was.", "In our tests the cohesive energies of 22 transition metals missed by 0.4 eV per atom on average, and a compound carries its elements' errors in proportion.", "The states at the Fermi level are averaged over about 0.1 eV.", "A label such as La1 counts that element's sites, in the structure's order.", "The formation energy is relative to double hcp La, fcc Au and tetragonal In.", "Our list of phases has no other structure of this formula, so none was compared."], "structure": {"cell": {"a": 19.295, "b": 5.545, "c": 6.977, "beta": 105.53}, "sites": [["La", "4i", 0.0937, 0, 0.4394], ["La", "4i", 0.1566, 0, 0.9514], ["La", "4i", 0.2892, 0, 0.7506], ["La", "4i", 0.4905, 0, 0.2236], ["Au", "2a", 0, 0, 0], ["In", "4i", 0.3221, 0, 0.2986]], "relaxed_in": "r²SCAN", "before_relaxation": {"source": "a calculated one from the Alexandria database", "space_group": "C2/m", "cell": {"a": 19.433, "b": 5.489, "c": 7.029, "beta": 105.38}, "sites": [["La", "4i", 0.0922, 0, 0.45], ["La", "4i", 0.1557, 0, 0.9626], ["La", "4i", 0.2905, 0, 0.7258], ["La", "4i", 0.4892, 0, 0.2261], ["Au", "2a", 0, 0, 0], ["In", "4i", 0.3215, 0, 0.282]]}}, "values": {"formation_energy_eV_per_atom": -0.423, "energy_above_hull_meV_per_atom": 34, "cohesive_energy_eV_per_atom": 4.03, "band_gap_eV": 0.0, "states_at_fermi_level_per_eV_per_atom": 0.81, "unenhanced_sommerfeld_coefficient_mJ_per_K2_per_mol_of_atoms": 1.92, "density_g_per_cm3": 7.1, "volume_Å3_per_atom": 32.69, "magnetic_order": "none", "formation_energy_with_spin_orbit_eV_per_atom": -0.43, "band_gap_with_spin_orbit_eV": 0.0, "states_at_fermi_level_with_spin_orbit_per_eV_per_atom": 0.82, "dimensions_of_bonding": 3, "is_polar": false, "nearest_neighbours_Å": {"La–Au": 3.11, "La–La": 3.23, "La–In": 3.36}, "neighbours": {"La1": "1 Au at 3.11 Å, 8 La at 3.45 to 4.02 Å and 2 In at 3.48 Å", "La2": "1 Au at 3.13 Å, 7 La (4 at 3.23 to 3.46 and 3 at 3.91 to 3.92 Å) and 3 In (2 at 3.36 and 1 at 3.45 Å)", "La3": "6 La at 3.23 to 4.02 Å and 4 In (1 at 3.38, 2 at 3.47 and 1 at 3.70 Å)", "La4": "2 Au at 3.21 Å, 6 La at 3.24 to 3.92 Å and 1 In at 3.43 Å", "Au": "8 La (2 at 3.11, 2 at 3.13 and 4 at 3.21 Å) [distorted cube]", "In": "10 La at 3.36 to 3.70 Å"}, "lowest_mixture_of_other_formulas": [{"formula": "La3In", "space_group": "P6_3/mmc", "share_of_atoms": 0.727, "formation_energy_eV_per_atom": -0.392, "structure_is_by_analogy": true}, {"formula": "La2Au", "space_group": "Pnma", "share_of_atoms": 0.273, "formation_energy_eV_per_atom": -0.632, "structure_is_from": "the Materials Project"}], "energy_above_that_mixture_meV_per_atom": 34}, "notes_on_the_results": {"notes": ["DFT reaches this structure both by itself and after a learned potential has taken the relaxation's first steps. No distortion of lower symmetry was looked for, except any that an order of spins or orbitals brings, so the crystal may be unstable against one.", "The La₃In in the mixture lies 6 meV per atom below a measured form, which is in space group Pm-3m (COD 1538828).", "No lower state came from starting with parallel or opposed spins. The first, coarse run had moments, which died in the relaxation."]}, "run_times": {"relaxation_and_ground_state": ["The learned potential PET-MAD, first guess at the structure, which DFT may not use (11 atoms): 13 s on 4 vCPUs (AMD EPYC).", "r²SCAN single point, 3 runs (11 atoms): from 23 s (100 k-points, light settings) to 60 s (36 k-points, spin-polarised) on 4 vCPUs (AMD EPYC), summing to 2.1 min.", "r²SCAN single point, 12 runs (11 atoms): from 14 s (240 k-points) to 32 s (100 k-points, spin-polarised, light settings) on 16 vCPUs, summing to 4.0 min.", "r²SCAN relaxation, 3 runs (11 atoms): from 20 s (48 k-points, 7 steps) to 99 s (120 k-points, spin-polarised, 12 steps) on 16 vCPUs (AMD EPYC), summing to 3.5 min.", "r²SCAN single point with band energies (11 atoms, 144 k-points, bands at 183 k-points): 21 s on 16 vCPUs (AMD EPYC).", "r²SCAN single point with density of states (11 atoms, 64 k-points, 512-point k-mesh for the density of states): 19 s on 16 vCPUs (AMD EPYC).", "r²SCAN+SOC single point with density of states (11 atoms, 64 k-points, 512-point k-mesh for the density of states): 1.8 min on 16 vCPUs (AMD EPYC).", "Together these used 2.8 vCPU-hours."]}}